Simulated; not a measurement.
{"formula": "SrMgRhZn2", "space_group": "P4/mmm", "property": "plasma frequency and Fermi velocity", "method": {"name": "r²SCAN", "program": "The DFT code and BoltzTraP2 26.3.1", "known_error": "In our tests on 28 metals, its plasma frequencies missed the measured ones by 13% in the median and were mostly too high, most of all in the magnets Fe and FeSn, at 1.7 and 2.6 times the measured."}, "notes": ["BoltzTraP2 interpolated the bands from 432 irreducible k-points. The sums over the Fermi surface are at 300 K, without spin–orbit coupling. The plasma frequency is Drude's, unscreened. All electrons are taken to have one mean free path λ, which isn't calculated. Correlations that make electrons heavier are left out."], "values": {"plasma_frequency_eV": 4.52, "rms_fermi_velocity_1e5_m_per_s": 6.79, "resistivity_times_mean_free_path_1e-16_ohm_m2": 18.4, "lowest_plasma_frequency_eV": 4.52, "highest_plasma_frequency_eV": 4.53, "resistivity_times_mean_free_path_along_best_axis_1e-16_ohm_m2": 18.4, "resistivity_times_mean_free_path_along_worst_axis_1e-16_ohm_m2": 18.4}, "structure": {"cell": {"a": 4.864, "c": 4.844}, "sites": [["Sr", "1a", 0, 0, 0], ["Mg", "1c", 0.5, 0.5, 0], ["Rh", "1d", 0.5, 0.5, 0.5], ["Zn", "2e", 0, 0.5, 0.5]], "relaxed_in": "r²SCAN", "starting_structure": "a calculated one from the Alexandria database"}, "ground_state": {"method": "r²SCAN", "program": "dft", "energy_above_hull_meV_per_atom": 87, "magnetic_order": "none"}, "notes_on_the_results": {"notes": ["The plasma frequency is 4.52 eV in the ab plane and 4.53 along c, with a root mean square of 4.52. On their own k-mesh, these sums have 0.39 states per eV and atom at the Fermi level."]}, "run_times": {"this_property": ["r²SCAN single point with band energies, 4 runs (5 atoms, 392 k-points): from 14 s (bands at 75 k-points) to 37 s (bands at 320 k-points) on 4 vCPUs, summing to 81 s.", "r²SCAN single point with band energies (5 atoms, 392 k-points, bands at 432 k-points): 7 s on 16 vCPUs (Intel Xeon).", "BoltzTraP2, band interpolation and Boltzmann transport, 3 runs (5 atoms, 4 bands): from 8 s (75 irreducible k-points) to 10 s (180 irreducible k-points) on 4 vCPUs (AMD EPYC), summing to 27 s.", "Together these used 9.1 vCPU-minutes."]}}